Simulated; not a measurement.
{"formula": "CdAlAsSe", "space_group": "R3m", "property": "Seebeck coefficient against doping and temperature", "of": {"carriers": "electrons"}, "method": {"name": "Boltzmann equation at a constant relaxation time, on r²SCAN's bands with spin–orbit coupling and without rVV10", "program": "The DFT code and BoltzTraP2 26.3.1"}, "notes": ["BoltzTraP2 interpolated the bands from 138 k-points that symmetry leaves distinct, and misses further points near the edges by about 1 meV.", "Each mass is that of one parabolic band with as many electrons and the same conductivity or Seebeck coefficient.", "The values without an axis are for grains of all orientations side by side.", "While one sign of carrier conducts, the coefficient depends on how the relaxation time changes with energy, and not on its length. The second set of values has scattering in proportion to the density of states, which in doped crystals missed measurements by more, nearly always falling short, and sometimes had the wrong sign.", "Doping only moves the Fermi level in the static crystal's bands, which is crude at 10²¹ per cm³. Phonon drag and polarons are left out, and whether the crystal can be so doped or so heated isn't calculated.", "The remaining notes are on the crystal's structure and ground state.", "The gap in r²SCAN+rVV10 is typically 20 to 30% too narrow, by our tests."], "caution": "Some of these results are doubtful; see the notes after them.", "values": {"net_doping_per_cm3": [1e+18, 1e+19, 1e+20, 1e+21], "seebeck_coefficient_microvolt_per_K": {"300 K": [-229, -79, -22, null], "600 K": [-318, -142, -46, null], "900 K": [-376, -191, -76, null]}, "seebeck_coefficient_with_scattering_by_density_of_states_microvolt_per_K": {"300 K": [-180, -46, -4, null], "600 K": [-262, -93, -7, null], "900 K": [-314, -131, -12, null]}, "seebeck_coefficient_by_axis_microvolt_per_K": {"a": {"300 K": [-228, -79, -21, null], "600 K": [-317, -141, -45, null], "900 K": [-374, -189, -76, null]}, "c": {"300 K": [-230, -81, -23, null], "600 K": [-321, -145, -48, null], "900 K": [-379, -194, -77, null]}}, "conductivity_over_relaxation_time_1e18_per_ohm_m_s": {"300 K": [0.22, 2.0, 13, null], "600 K": [0.2, 1.9, 13, null], "900 K": [0.18, 1.8, 13, null]}, "conductivity_over_relaxation_time_by_axis_1e18_per_ohm_m_s": {"a": {"300 K": [0.21, 1.9, 12, null], "600 K": [0.19, 1.8, 12, null], "900 K": [0.17, 1.6, 12, null]}, "c": {"300 K": [0.24, 2.2, 16, null], "600 K": [0.22, 2.1, 16, null], "900 K": [0.21, 2.0, 15, null]}}, "undoped_seebeck_coefficient_microvolt_per_K": {"900 K": -610}, "undoped_seebeck_coefficient_with_scattering_by_density_of_states_microvolt_per_K": {"900 K": -874}, "undoped_seebeck_coefficient_by_axis_microvolt_per_K": {"a": {"900 K": -525}, "c": {"900 K": -773}}, "undoped_conductivity_over_relaxation_time_1e18_per_ohm_m_s": {"900 K": 0.00025}, "undoped_conductivity_over_relaxation_time_by_axis_1e18_per_ohm_m_s": {"a": {"900 K": 0.00024}, "c": {"900 K": 0.00026}}, "undoped_carriers_of_each_sign_per_cm3": {"900 K": 1100000000000000.0}, "fermi_level_above_the_conduction_band_bottom_eV": {"300 K": [0.01, 0.12, 0.48, null], "600 K": [-0.06, 0.1, 0.47, null], "900 K": [-0.14, 0.07, 0.45, null]}, "conductivity_mass_in_electron_masses": {"300 K": [0.13, 0.14, 0.21, null], "600 K": [0.14, 0.15, 0.21, null], "900 K": [0.15, 0.16, 0.22, null]}, "seebeck_mass_in_electron_masses": {"300 K": [0.12, 0.13, 0.16, null], "600 K": [0.13, 0.13, 0.17, null], "900 K": [0.13, 0.14, 0.19, null]}, "highest_power_factor_over_relaxation_time_1e10_W_per_m_K2_s": {"300 K": 1.4, "600 K": 3.8, "900 K": 8.2}, "doping_at_that_power_factor_per_cm3": {"300 K": 4e+18, "600 K": 1e+19, "900 K": 1e+20}, "seebeck_coefficient_at_that_power_factor_microvolt_per_K": {"300 K": -134, "600 K": -135, "900 K": -74}, "with_a_coefficient_of_at_least_100_microvolt_per_K": {"highest_power_factor_over_relaxation_time_1e10_W_per_m_K2_s": {"900 K": 7.0}, "doping_at_that_power_factor_per_cm3": {"900 K": 3e+19}, "seebeck_coefficient_at_that_power_factor_microvolt_per_K": {"900 K": -126}}, "gap_of_these_bands_eV": 1.56}, "structure": {"cell": {"a": 4.104, "c": 20.663}, "sites": [["Cd", "3a", 0, 0, 0], ["Al", "3a", 0, 0, 0.4935], ["As", "3a", 0, 0, 0.1254], ["Se", "3a", 0, 0, 0.6105]], "relaxed_in": "r²SCAN+rVV10", "starting_structure": "a calculated one, made by putting other elements into a structure from the Materials Project or the Crystallography Open Database and relaxing it with the learned potential PET-OMat"}, "ground_state": {"method": "r²SCAN+rVV10", "program": "dft", "energy_above_hull_meV_per_atom": 11, "magnetic_order": "none"}, "notes_on_the_results": {"notes": ["The bands have a gap of 1.56 eV, against a gap of 1.66 eV without spin–orbit coupling.", "Within 0.3 eV of their bottom, the conduction bands have minima at Γ (one valley).", "The undoped values hang on the gap, and the coefficient above all on the assumption that electrons and holes have the same relaxation time. At 900 K they hold only for a perfect crystal, since a real one's defects can outnumber so few carriers. At 900 K the coefficient can be tens of μV/K off, since the sums count no state over 18 kT from the Fermi level. At 300 and 600 K the gap is too wide for the sums to give them.", "A null Seebeck coefficient at one doping is where the Fermi level would lie over 0.5 eV beyond the gap, which wasn't calculated.", "The highest power factor is sought among the dopings of 10¹⁷ to 10²¹ per cm³ that give the coefficient the carriers' own sign, and leave the Fermi level within 0.5 eV of the gap. At 900 K it is still rising at one of those limits. At 900 K its coefficient is under 100 μV/K in size, so the carriers' own conduction of heat would leave a poor thermoelectric."], "on_the_method": {"known_error": "In our only tests with gaps over 1 eV in r²SCAN, on three oxides and TiCoSb, whose gaps reach 2.2 eV, it fell short of all 14 measured coefficients, typically by a third."}}, "run_times": {"this_property": ["r²SCAN single point, 2 runs (4 atoms): 6 s (108 k-points) and 7 s (400 k-points) on 4 vCPUs (Intel Xeon 6975P-C).", "r²SCAN single point with band energies, 2 runs (4 atoms, 108 k-points): 4 s (bands at 3 k-points) and 10 s (bands at 68 k-points) on 4 vCPUs (Intel Xeon).", "r²SCAN+SOC single point with band energies, 4 runs (4 atoms, 108 k-points): from 11 s (bands at 12 k-points) to 26 s (bands at 38 k-points) on 4 vCPUs, summing to 80 s.", "BoltzTraP2, band interpolation and Boltzmann transport (4 atoms, 14 bands, 138 irreducible k-points): 22 s on 4 vCPUs (AMD EPYC).", "BoltzTraP2, band interpolation and search for valleys (4 atoms, 14 bands, 138 irreducible k-points): 16 s on 4 vCPUs (AMD EPYC).", "Together these used 9.7 vCPU-minutes."]}}